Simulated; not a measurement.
{"material": "HfW₂ on c-BN(001)", "family": "contacts to nitride semiconductors", "design": {"semiconductor": "c-BN", "face": "(001)", "contact": "HfW2"}, "name": "HfW₂ on c-BN(001)", "semiconductor": "c-BN", "semiconductor_face": "(001)", "contact": "HfW2", "contact_structure": "relaxed from COD 1538989", "contact_space_group": "Fd-3m", "spin": "none, so any magnetic order is left out", "terminating_element": null, "segregated_element": null, "method": "Periodic cells of alternating semiconductor and contact, each with two interfaces and its own orientation of the contact, which takes the strain. The learned potential PET-MAD chose each cell's endings and arrangement. Our DFT code then relaxed all but the semiconductor's middle in r²SCAN (PAW, 480 eV). A barrier joins r²SCAN's Fermi level to the bulk's HSE06 band edges through the electrostatic potential in that middle, with spin–orbit coupling in the valence edge. It and the interface energy are means of the cell's two interfaces. The interface energy is against the bulk semiconductor and the strained contact, whose strain energy is the learned potential's, at the chemical potentials given, which are in the middle of any range that is left free, and against the pure element for any added atoms. That with no reservoir has each cell at the potentials that favour it least, of those that the two crystals allow. A relaxation has settled once its forces are under 0.12 eV/Å and the next step promises under 0.03 eV, or once they are under 0.35 eV/Å and two steps have gained under 0.03 eV.", "check_against_measurements": {"summary": "This method failed its comparison with measurements on such contacts. Against published electron barriers of 13 contacts on GaN and AlN, it was 1.16 eV off (root mean square), though studies of n-type and p-type layers differ by more than that among themselves. Within one study, the difference between two contacts was 1.00 eV off, which is worse than the 0.42 eV of predicting none. AlGaN₂, BN, most compounds and interface energies are unchecked. That comparison came before the search was made to favour stoichiometric faces, and a rerun of most of its cases was still worse than predicting none. The calculated gaps of GaN and AlN are 3.15 and 5.61 eV, against a measured 3.43 (Liu et al., MRS Proceedings) and 6.02 (Physical Review B 82, 075208, 2010). So these values are this method's, and aren't known to be a real contact's.", "properties": {}}, "notes": ["every interface is clean and at 0 K; the search lets the outer 3 to 4 Å of each crystal mix, which for a reactive metal can take up most or all of the contact, as that may be only 11 Å thick", "the search is short and can miss the lowest arrangement, and the barriers have no image lowering or band bending", "the k-mesh is shifted to leave out the zone's centre, so states at a band's very edge aren't sampled; a negative barrier means that the Fermi level lies in the band, and its size is rough", "VASP supplied the band edges' small steps from the k-mesh to the true extrema, and the spin–orbit shift", "in choosing the cells, any more or less N than a stoichiometric face has was priced at whichever end of the semiconductor's range of chemical potentials favours it least"], "electron_barrier_eV": 3.51, "hole_barrier_eV": 2.27, "hse06_band_gap_eV": 5.78, "interface_energy_J_per_m2": 3.35, "interface_energy_with_no_reservoir_J_per_m2": 3.88, "values_are": "means over the cells", "cells_without_a_result": 0, "barrier_standard_error_eV": 0.23, "barrier_standard_error_is": "from the difference between a cell's two interfaces", "chemical_potentials_against_the_elements_eV": {"B": -1.32, "N": -1.32, "Hf": -0.25, "W": -0.12}, "cells": [{"contact_face": "(100)", "contact_strains_percent": [-4.7, -4.7], "area_angstrom2": 26.1, "formula": "B38Hf8N40W14", "electron_barrier_eV": 3.48, "hole_barrier_eV": 2.3, "interface_energy_J_per_m2": 2.9, "rough_electron_barriers_at_the_semiconductors_upper_and_lower_faces_from_the_field_in_its_middle_eV": [4.12, 2.84], "k_mesh": [6, 6, 1], "largest_force_eV_per_angstrom": 0.315, "relaxation_settled": true, "thickest_mixed_layer_angstrom": 0.0, "contact_atoms": 22, "contact_atoms_over_3.6_angstrom_from_the_semiconductors": 14, "structure_from_the_learned_potential": {"lattice_angstrom": [[5.11, 0.0, 0.0], [0.0, 5.11, 0.0], [1.279, -1.281, 32.117]], "species": ["W", "W", "Hf", "W", "W", "Hf", "B", "B", "N", "N", "N", "N", "B", "B", "B", "B", "N", "N", "N", "N", "B", "B", "B", "B", "N", "N", "N", "N", "B", "B", "B", "B", "N", "N", "N", "N", "B", "B", "B", "B", "N", "N", "N", "N", "B", "B", "B", "B", "N", "N", "N", "N", "B", "B", "B", "B", "N", "N", "N", "N", "B", "B", "B", "B", "N", "N", "N", "N", "B", "B", "B", "B", "N", "N", "N", "N", "B", "B", "B", "B", "N", "N", "N", "N", "Hf", "W", "W", "Hf", "W", "W", "Hf", "W", "W", "Hf", "W", "W", "Hf", "W", "W", "Hf"], "cartesian_positions_angstrom": [[3.826, 1.282, -12.171], [1.286, 1.279, -12.171], [0.001, 3.836, -11.322], [2.55, 2.587, -10.092], [2.552, 5.084, -10.093], [-0.005, 1.278, -9.419], [4.178, 3.836, -8.954], [0.927, 3.836, -8.954], [3.837, 2.585, -8.127], [1.271, 2.586, -8.128], [3.836, 5.084, -8.125], [1.274, 5.084, -8.128], [2.555, 2.555, -7.235], [2.555, 0.004, -7.232], [0.0, 2.545, -7.172], [0.002, 0.009, -7.174], [2.556, 1.281, -6.332], [2.554, 3.834, -6.316], [-0.0, 3.831, -6.306], [0.002, 1.275, -6.289], [3.822, 3.834, -5.404], [3.825, 1.278, -5.404], [1.288, 3.835, -5.403], [1.291, 1.278, -5.404], [1.285, 0.002, -4.509], [3.833, 5.11, -4.509], [1.279, 2.556, -4.51], [3.828, 2.555, -4.511], [2.554, 2.553, -3.606], [2.56, 0.003, -3.605], [5.108, 2.557, -3.609], [5.115, -0.001, -3.609], [2.555, 3.832, -2.71], [2.555, 1.278, -2.71], [5.11, 3.832, -2.71], [5.11, 1.278, -2.71], [3.832, 1.278, -1.807], [3.832, 3.832, -1.807], [1.278, 1.278, -1.807], [1.278, 3.832, -1.807], [3.832, 2.555, -0.903], [3.832, 5.11, -0.903], [1.278, 2.555, -0.903], [1.278, 5.11, -0.903], [0.0, 0.0, 0.0], [0.0, 2.555, 0.0], [2.555, 0.0, 0.0], [2.555, 2.555, 0.0], [0.0, 1.278, 0.903], [0.0, 3.832, 0.903], [2.555, 1.278, 0.903], [2.555, 3.832, 0.903], [1.278, 3.832, 1.807], [1.278, 1.278, 1.807], [3.832, 3.832, 1.807], [3.832, 1.278, 1.807], [1.278, 5.11, 2.71], [1.278, 2.555, 2.71], [3.832, 5.11, 2.71], [3.832, 2.555, 2.71], [2.555, 2.555, 3.61], [2.554, -0.001, 3.611], [0.002, 2.558, 3.608], [0.002, 0.002, 3.61], [2.557, 1.28, 4.51], [2.559, 3.828, 4.511], [5.112, 3.831, 4.511], [5.11, 1.283, 4.51], [1.28, 1.292, 5.41], [1.282, 3.82, 5.411], [3.834, 1.283, 5.415], [3.836, 3.825, 5.415], [1.28, 0.001, 6.284], [3.836, 5.108, 6.294], [1.279, 2.556, 6.322], [3.834, 2.554, 6.326], [0.039, 5.111, 7.204], [2.524, -0.0, 7.204], [5.094, 2.557, 7.278], [2.576, 2.553, 7.278], [0.031, 1.262, 8.108], [0.031, 3.85, 8.107], [2.532, 3.849, 8.107], [2.531, 1.26, 8.11], [3.838, 5.109, 9.266], [1.282, 3.749, 9.789], [1.281, 1.362, 9.793], [3.837, 2.554, 11.201], [2.543, 5.109, 11.955], [0.02, 5.109, 11.955], [1.282, 2.556, 12.993], [3.835, 1.272, 13.973], [3.836, 3.839, 13.976], [1.28, 0.0, 14.976], [2.557, 2.554, 15.966], [5.112, 2.553, 15.966], [3.834, 0.0, 16.964], [1.279, 3.834, 17.953], [1.28, 1.276, 17.955], [3.834, 2.556, 18.966]]}, "structure_relaxed_in_r2scan": {"lattice_angstrom": [[5.11, 0.0, 0.0], [0.0, 5.11, 0.0], [1.277, -1.271, 32.112]], "species": ["W", "W", "Hf", "W", "W", "Hf", "B", "B", "N", "N", "N", "N", "B", "B", "B", "B", "N", "N", "N", "N", "B", "B", "B", "B", "N", "N", "N", "N", "B", "B", "B", "B", "N", "N", "N", "N", "B", "B", "B", "B", "N", "N", "N", "N", "B", "B", "B", "B", "N", "N", "N", "N", "B", "B", "B", "B", "N", "N", "N", "N", "B", "B", "B", "B", "N", "N", "N", "N", "B", "B", "B", "B", "N", "N", "N", "N", "B", "B", "B", "B", "N", "N", "N", "N", "Hf", "W", "W", "Hf", "W", "W", "Hf", "W", "W", "Hf", "W", "W", "Hf", "W", "W", "Hf"], "cartesian_positions_angstrom": [[3.826, 1.273, -12.2], [1.29, 1.273, -12.2], [0.003, 3.827, -11.302], [2.558, 2.586, -10.168], [2.558, 5.069, -10.167], [0.003, 1.274, -9.42], [4.138, 3.826, -8.948], [0.98, 3.827, -8.948], [3.844, 2.578, -8.133], [1.274, 2.578, -8.135], [3.844, 5.076, -8.137], [1.273, 5.077, -8.135], [2.558, 2.545, -7.257], [2.56, -0.006, -7.258], [0.005, 2.55, -7.189], [0.002, -0.001, -7.189], [2.554, 1.269, -6.353], [2.555, 3.826, -6.331], [0.0, 3.83, -6.3], [0.003, 1.274, -6.305], [3.823, 3.833, -5.415], [3.816, 1.274, -5.42], [1.287, 3.83, -5.413], [1.295, 1.276, -5.416], [1.284, -0.002, -4.513], [3.827, 5.108, -4.514], [1.282, 2.553, -4.513], [3.821, 2.554, -4.518], [2.554, 2.549, -3.605], [2.556, 0.006, -3.606], [5.106, 2.556, -3.612], [5.11, -0.002, -3.611], [2.555, 3.832, -2.71], [2.555, 1.278, -2.71], [5.11, 3.832, -2.71], [5.11, 1.278, -2.71], [3.832, 1.278, -1.807], [3.832, 3.832, -1.807], [1.278, 1.278, -1.807], [1.278, 3.832, -1.807], [3.832, 2.555, -0.903], [3.832, 5.11, -0.903], [1.278, 2.555, -0.903], [1.278, 5.11, -0.903], [0.0, 0.0, 0.0], [0.0, 2.555, 0.0], [2.555, 0.0, 0.0], [2.555, 2.555, 0.0], [0.0, 1.278, 0.903], [0.0, 3.832, 0.903], [2.555, 1.278, 0.903], [2.555, 3.832, 0.903], [1.278, 3.832, 1.807], [1.278, 1.278, 1.807], [3.832, 3.832, 1.807], [3.832, 1.278, 1.807], [1.278, 5.11, 2.71], [1.278, 2.555, 2.71], [3.832, 5.11, 2.71], [3.832, 2.555, 2.71], [2.558, 2.556, 3.613], [2.552, -0.005, 3.621], [-0.002, 2.555, 3.61], [0.004, -0.003, 3.621], [2.558, 1.281, 4.513], [2.557, 3.824, 4.523], [5.112, 3.823, 4.52], [5.107, 1.284, 4.515], [1.279, 1.287, 5.414], [1.278, 3.816, 5.427], [3.831, 1.283, 5.426], [3.836, 3.826, 5.43], [1.277, 0.002, 6.288], [3.834, 5.11, 6.305], [1.278, 2.546, 6.34], [3.832, 2.553, 6.332], [0.045, 5.11, 7.198], [2.512, 0.0, 7.197], [5.095, 2.558, 7.279], [2.571, 2.555, 7.279], [0.018, 1.272, 8.126], [0.016, 3.841, 8.13], [2.541, 3.84, 8.129], [2.537, 1.27, 8.126], [3.834, 5.113, 9.221], [1.279, 3.739, 9.774], [1.279, 1.375, 9.776], [3.834, 2.557, 11.168], [2.535, 5.112, 11.918], [0.023, 5.112, 11.917], [1.28, 2.556, 12.935], [3.835, 1.272, 13.936], [3.835, 3.841, 13.936], [1.28, 0.002, 14.91], [2.559, 2.556, 15.923], [5.111, 2.556, 15.923], [3.835, 0.002, 16.925], [1.28, 3.838, 17.908], [1.28, 1.275, 17.908], [3.835, 2.557, 18.928]]}}, {"contact_face": "(110)", "contact_strains_percent": [1.0, -4.7], "area_angstrom2": 39.2, "formula": "B55Hf12N56W22", "electron_barrier_eV": 3.38, "hole_barrier_eV": 2.4, "interface_energy_J_per_m2": 3.85, "rough_electron_barriers_at_the_semiconductors_upper_and_lower_faces_from_the_field_in_its_middle_eV": [3.17, 3.59], "k_mesh": [6, 4, 1], "largest_force_eV_per_angstrom": 0.126, "relaxation_settled": true, "thickest_mixed_layer_angstrom": 0.0, "contact_atoms": 34, "contact_atoms_over_3.6_angstrom_from_the_semiconductors": 22, "structure_from_the_learned_potential": {"lattice_angstrom": [[5.11, 0.0, 0.0], [0.0, 7.665, 0.0], [-1.089, -0.435, 32.545]], "species": ["Hf", "W", "W", "Hf", "W", "W", "Hf", "Hf", "W", "W", "N", "N", "N", "N", "B", "B", "B", "B", "B", "B", "N", "N", "N", "N", "N", "N", "B", "B", "B", "B", "B", "B", "N", "N", "N", "N", "N", "N", "B", "B", "B", "B", "B", "B", "N", "N", "N", "N", "N", "N", "B", "B", "B", "B", "B", "B", "N", "N", "N", "N", "N", "N", "B", "B", "B", "B", "B", "B", "N", "N", "N", "N", "N", "N", "B", "B", "B", "B", "B", "B", "N", "N", "N", "N", "N", "N", "B", "B", "B", "B", "B", "B", "N", "N", "N", "N", "N", "N", "B", "B", "B", "B", "B", "B", "N", "N", "N", "N", "N", "N", "B", "B", "B", "B", "B", "B", "N", "N", "N", "N", "B", "Hf", "W", "Hf", "W", "W", "W", "W", "W", "Hf", "Hf", "W", "W", "W", "W", "Hf", "Hf", "W", "W", "W", "W", "Hf", "Hf", "W", "W"], "cartesian_positions_angstrom": [[5.108, 0.238, -12.106], [1.278, 3.166, -12.082], [3.829, 3.165, -12.082], [2.554, 6.005, -11.993], [2.552, 1.107, -10.859], [5.106, 5.065, -10.659], [0.002, 2.117, -9.62], [2.557, 3.975, -9.386], [1.278, 7.053, -9.216], [3.83, 7.063, -9.201], [3.802, 2.56, -8.106], [1.305, 2.565, -8.109], [3.823, 5.264, -8.094], [1.287, 5.264, -8.106], [5.116, 5.137, -7.261], [2.551, 2.509, -7.252], [5.111, 2.582, -7.233], [5.086, 7.633, -7.215], [2.581, 7.61, -7.218], [2.548, 5.157, -7.188], [5.108, 1.259, -6.354], [2.554, 1.234, -6.357], [-0.002, 3.848, -6.334], [2.551, 3.839, -6.306], [-0.002, 6.405, -6.29], [2.555, 6.4, -6.272], [1.276, 1.262, -5.432], [1.274, 3.837, -5.42], [3.834, 1.265, -5.428], [3.832, 3.834, -5.428], [1.269, 6.397, -5.389], [3.84, 6.397, -5.391], [1.267, 2.545, -4.535], [3.839, 2.551, -4.535], [1.273, 5.11, -4.508], [1.269, 0.008, -4.504], [3.833, 5.107, -4.518], [3.839, 0.006, -4.503], [2.554, 0.006, -3.602], [2.556, 2.552, -3.628], [2.557, 5.11, -3.608], [5.11, 0.005, -3.592], [5.108, 2.55, -3.618], [5.106, 5.11, -3.609], [2.555, 1.278, -2.71], [2.555, 3.832, -2.71], [2.555, 6.387, -2.71], [5.11, 1.278, -2.71], [5.11, 3.832, -2.71], [5.11, 6.387, -2.71], [3.832, 6.387, -1.807], [3.832, 1.278, -1.807], [3.832, 3.832, -1.807], [1.278, 6.387, -1.807], [1.278, 1.278, -1.807], [1.278, 3.832, -1.807], [3.832, 7.665, -0.903], [3.832, 2.555, -0.903], [3.832, 5.11, -0.903], [1.278, 7.665, -0.903], [1.278, 2.555, -0.903], [1.278, 5.11, -0.903], [0.0, 5.11, 0.0], [0.0, 0.0, 0.0], [0.0, 2.555, 0.0], [2.555, 5.11, 0.0], [2.555, 0.0, 0.0], [2.555, 2.555, 0.0], [0.0, 6.387, 0.903], [0.0, 1.278, 0.903], [0.0, 3.832, 0.903], [2.555, 6.387, 0.903], [2.555, 1.278, 0.903], [2.555, 3.832, 0.903], [1.278, 3.832, 1.807], [1.278, 6.387, 1.807], [1.278, 1.278, 1.807], [3.832, 3.832, 1.807], [3.832, 6.387, 1.807], [3.832, 1.278, 1.807], [1.278, 5.11, 2.71], [1.278, 7.665, 2.71], [1.278, 2.555, 2.71], [3.832, 5.11, 2.71], [3.832, 7.665, 2.71], [3.832, 2.555, 2.71], [2.557, 2.555, 3.604], [2.564, 5.106, 3.603], [2.561, 0.002, 3.599], [-0.001, 2.55, 3.599], [-0.008, 5.109, 3.598], [-0.005, 0.005, 3.603], [5.104, 6.39, 4.499], [2.561, 6.383, 4.504], [5.103, 3.823, 4.505], [2.556, 1.28, 4.514], [5.102, 1.285, 4.521], [2.558, 3.826, 4.521], [1.285, 6.39, 5.363], [3.831, 6.409, 5.393], [1.266, 3.837, 5.395], [1.282, 1.272, 5.4], [3.841, 3.822, 5.416], [3.82, 1.276, 5.428], [1.29, 7.632, 6.263], [1.269, 5.114, 6.285], [3.857, 5.092, 6.303], [1.254, 2.576, 6.313], [3.837, 0.015, 6.325], [3.818, 2.549, 6.383], [0.007, 5.331, 7.071], [0.054, 7.614, 7.192], [5.114, 2.417, 7.193], [2.597, 5.146, 7.239], [2.482, 2.666, 7.257], [2.518, 7.593, 7.254], [0.259, 1.199, 8.065], [2.462, 3.935, 8.069], [2.621, 6.363, 8.084], [0.043, 6.339, 8.087], [1.852, 1.224, 8.474], [3.876, 7.45, 9.517], [0.128, 2.62, 9.609], [1.386, 5.555, 9.612], [2.766, 2.848, 9.671], [1.47, 0.786, 10.975], [4.031, 4.595, 11.055], [0.173, 6.54, 12.279], [2.728, 6.549, 12.28], [4.028, 1.735, 12.304], [1.472, 3.664, 12.33], [1.465, 0.78, 13.68], [4.021, 4.627, 13.698], [2.744, 2.699, 15.034], [0.19, 2.698, 15.035], [4.019, 7.491, 15.033], [1.464, 5.577, 15.04], [4.02, 4.618, 16.389], [1.465, 0.78, 16.392], [0.187, 6.521, 17.751], [2.742, 6.52, 17.752], [1.464, 3.667, 17.757], [4.019, 1.747, 17.739], [1.464, 0.787, 19.074], [4.02, 4.637, 19.141]]}, "structure_relaxed_in_r2scan": {"lattice_angstrom": [[5.11, 0.0, 0.0], [0.0, 7.665, 0.0], [-1.072, -0.52, 32.576]], "species": ["Hf", "W", "W", "Hf", "W", "W", "Hf", "Hf", "W", "W", "N", "N", "N", "N", "B", "B", "B", "B", "B", "B", "N", "N", "N", "N", "N", "N", "B", "B", "B", "B", "B", "B", "N", "N", "N", "N", "N", "N", "B", "B", "B", "B", "B", "B", "N", "N", "N", "N", "N", "N", "B", "B", "B", "B", "B", "B", "N", "N", "N", "N", "N", "N", "B", "B", "B", "B", "B", "B", "N", "N", "N", "N", "N", "N", "B", "B", "B", "B", "B", "B", "N", "N", "N", "N", "N", "N", "B", "B", "B", "B", "B", "B", "N", "N", "N", "N", "N", "N", "B", "B", "B", "B", "B", "B", "N", "N", "N", "N", "N", "N", "B", "B", "B", "B", "B", "B", "N", "N", "N", "N", "B", "Hf", "W", "Hf", "W", "W", "W", "W", "W", "Hf", "Hf", "W", "W", "W", "W", "Hf", "Hf", "W", "W", "W", "W", "Hf", "Hf", "W", "W"], "cartesian_positions_angstrom": [[5.112, 0.278, -12.092], [1.279, 3.209, -12.081], [3.834, 3.21, -12.082], [2.556, 6.045, -12.001], [2.555, 1.148, -10.831], [5.111, 5.086, -10.64], [0.0, 2.148, -9.624], [2.556, 4.031, -9.319], [1.274, 7.079, -9.257], [3.837, 7.08, -9.258], [3.797, 2.552, -8.122], [1.313, 2.552, -8.122], [3.83, 5.277, -8.111], [1.279, 5.276, -8.111], [5.11, 5.153, -7.269], [2.555, 2.501, -7.248], [5.11, 2.582, -7.234], [5.11, 7.64, -7.202], [2.556, 7.608, -7.205], [2.555, 5.182, -7.186], [5.11, 1.262, -6.348], [2.556, 1.235, -6.342], [0.002, 3.854, -6.342], [2.554, 3.839, -6.32], [-0.0, 6.404, -6.293], [2.555, 6.405, -6.272], [1.276, 1.263, -5.428], [1.277, 3.839, -5.433], [3.835, 1.264, -5.426], [3.834, 3.839, -5.436], [1.271, 6.394, -5.391], [3.839, 6.394, -5.39], [1.278, 2.55, -4.53], [3.833, 2.552, -4.53], [1.275, 5.11, -4.508], [1.275, 0.004, -4.504], [3.835, 5.108, -4.509], [3.836, 0.005, -4.502], [2.555, 0.004, -3.607], [2.555, 2.554, -3.622], [2.556, 5.108, -3.612], [5.111, 0.004, -3.605], [5.11, 2.553, -3.622], [5.11, 5.106, -3.61], [2.555, 1.278, -2.71], [2.555, 3.832, -2.71], [2.555, 6.387, -2.71], [5.11, 1.278, -2.71], [5.11, 3.832, -2.71], [5.11, 6.387, -2.71], [3.832, 6.387, -1.807], [3.832, 1.278, -1.807], [3.832, 3.832, -1.807], [1.278, 6.387, -1.807], [1.278, 1.278, -1.807], [1.278, 3.832, -1.807], [3.832, 7.665, -0.903], [3.832, 2.555, -0.903], [3.832, 5.11, -0.903], [1.278, 7.665, -0.903], [1.278, 2.555, -0.903], [1.278, 5.11, -0.903], [0.0, 5.11, 0.0], [0.0, 0.0, 0.0], [0.0, 2.555, 0.0], [2.555, 5.11, 0.0], [2.555, 0.0, 0.0], [2.555, 2.555, 0.0], [0.0, 6.387, 0.903], [0.0, 1.278, 0.903], [0.0, 3.832, 0.903], [2.555, 6.387, 0.903], [2.555, 1.278, 0.903], [2.555, 3.832, 0.903], [1.278, 3.832, 1.807], [1.278, 6.387, 1.807], [1.278, 1.278, 1.807], [3.832, 3.832, 1.807], [3.832, 6.387, 1.807], [3.832, 1.278, 1.807], [1.278, 5.11, 2.71], [1.278, 7.665, 2.71], [1.278, 2.555, 2.71], [3.832, 5.11, 2.71], [3.832, 7.665, 2.71], [3.832, 2.555, 2.71], [2.557, 2.557, 3.615], [2.56, 5.106, 3.609], [2.557, 0.002, 3.607], [-0.002, 2.555, 3.614], [-0.004, 5.11, 3.608], [-0.003, 0.003, 3.61], [5.106, 6.391, 4.507], [2.564, 6.384, 4.507], [5.106, 3.83, 4.515], [2.554, 1.28, 4.515], [5.103, 1.28, 4.52], [2.559, 3.832, 4.523], [1.288, 6.391, 5.384], [3.831, 6.408, 5.411], [1.272, 3.839, 5.415], [1.278, 1.276, 5.409], [3.839, 3.818, 5.432], [3.818, 1.277, 5.439], [1.285, 7.643, 6.274], [1.281, 5.114, 6.303], [3.86, 5.098, 6.312], [1.256, 2.573, 6.317], [3.829, 0.017, 6.34], [3.809, 2.542, 6.38], [0.01, 5.304, 7.101], [0.049, 7.615, 7.198], [5.107, 2.444, 7.201], [2.611, 5.152, 7.259], [2.482, 2.661, 7.274], [2.503, 7.599, 7.262], [0.253, 1.219, 8.057], [2.499, 3.924, 8.079], [2.611, 6.377, 8.099], [0.037, 6.348, 8.106], [1.848, 1.222, 8.457], [3.88, 7.447, 9.51], [0.186, 2.611, 9.64], [1.372, 5.563, 9.603], [2.797, 2.829, 9.67], [1.491, 0.772, 10.984], [4.059, 4.593, 11.061], [0.182, 6.52, 12.292], [2.738, 6.541, 12.308], [4.043, 1.726, 12.312], [1.496, 3.649, 12.345], [1.482, 0.765, 13.686], [4.038, 4.599, 13.711], [2.766, 2.678, 15.067], [0.211, 2.679, 15.063], [4.036, 7.47, 15.053], [1.484, 5.559, 15.053], [4.04, 4.598, 16.42], [1.484, 0.764, 16.409], [0.205, 6.508, 17.774], [2.764, 6.506, 17.773], [1.485, 3.643, 17.788], [4.04, 1.718, 17.774], [1.485, 0.739, 19.134], [4.04, 4.615, 19.174]]}}, {"contact_face": "(100)", "contact_strains_percent": [6.5, 6.5], "area_angstrom2": 32.6, "formula": "B49Hf8N50W14", "electron_barrier_eV": 3.66, "hole_barrier_eV": 2.12, "interface_energy_J_per_m2": 3.3, "rough_electron_barriers_at_the_semiconductors_upper_and_lower_faces_from_the_field_in_its_middle_eV": [3.81, 3.51], "k_mesh": [6, 6, 1], "largest_force_eV_per_angstrom": 0.296, "relaxation_settled": true, "thickest_mixed_layer_angstrom": 0.8, "contact_atoms": 22, "contact_atoms_over_3.6_angstrom_from_the_semiconductors": 12, "structure_from_the_learned_potential": {"lattice_angstrom": [[2.555, 5.11, 0.0], [-5.11, 2.555, 0.0], [2.661, -1.044, 31.292]], "species": ["W", "W", "Hf", "W", "W", "N", "Hf", "B", "B", "B", "N", "N", "N", "N", "N", "B", "B", "B", "B", "B", "N", "N", "N", "N", "N", "B", "B", "B", "B", "B", "N", "N", "N", "N", "N", "B", "B", "B", "B", "B", "N", "N", "N", "N", "N", "B", "B", "B", "B", "B", "N", "N", "N", "N", "N", "B", "B", "B", "B", "B", "N", "N", "N", "N", "N", "B", "B", "B", "B", "B", "N", "N", "N", "N", "N", "B", "B", "B", "B", "B", "N", "N", "N", "N", "N", "B", "B", "B", "B", "B", "N", "N", "N", "N", "N", "B", "B", "B", "B", "B", "N", "N", "N", "N", "B", "Hf", "W", "W", "Hf", "W", "W", "Hf", "W", "W", "Hf", "W", "W", "Hf", "W", "W", "Hf"], "cartesian_positions_angstrom": [[-1.985, 2.711, -12.547], [-0.642, 5.293, -12.517], [-0.062, 0.054, -11.67], [-0.004, 3.308, -10.846], [-2.556, 4.522, -10.821], [0.543, 1.41, -10.176], [0.046, 6.362, -9.44], [-1.23, 3.84, -8.968], [1.122, 3.812, -8.976], [-3.886, 3.838, -8.918], [1.257, 5.035, -8.141], [-3.786, 2.599, -8.136], [-1.246, 5.094, -8.115], [-1.312, 2.58, -8.104], [-3.814, 5.111, -8.11], [-2.547, 7.649, -7.268], [-2.52, 5.136, -7.22], [-0.043, 2.531, -7.211], [-2.553, 2.591, -7.187], [-0.001, 5.081, -7.185], [-0.003, 1.265, -6.33], [-2.546, 6.393, -6.327], [0.002, 6.386, -6.302], [-0.007, 3.813, -6.299], [-2.55, 3.852, -6.294], [-1.272, 1.274, -5.413], [-3.83, 3.836, -5.411], [-1.28, 6.395, -5.413], [1.283, 3.828, -5.415], [-1.28, 3.834, -5.395], [1.28, 5.107, -4.515], [-3.835, 2.556, -4.508], [-3.832, 5.112, -4.512], [-1.274, 2.553, -4.507], [-1.275, 5.115, -4.508], [0.005, 5.112, -3.611], [-2.553, 2.555, -3.612], [-2.554, 5.11, -3.61], [-0.002, 0.002, -3.61], [0.005, 2.553, -3.609], [0.0, 6.387, -2.71], [-2.555, 3.832, -2.71], [-2.555, 6.387, -2.71], [0.0, 1.278, -2.71], [0.0, 3.832, -2.71], [1.278, 3.832, -1.807], [-1.278, 1.278, -1.807], [-1.278, 3.832, -1.807], [-1.278, 6.387, -1.807], [-3.832, 3.832, -1.807], [1.278, 5.11, -0.903], [-1.278, 2.555, -0.903], [-1.278, 5.11, -0.903], [-3.832, 2.555, -0.903], [-3.832, 5.11, -0.903], [-2.555, 5.11, 0.0], [0.0, 0.0, 0.0], [0.0, 2.555, 0.0], [0.0, 5.11, 0.0], [-2.555, 2.555, 0.0], [-2.555, 6.387, 0.903], [0.0, 1.278, 0.903], [0.0, 3.832, 0.903], [0.0, 6.387, 0.903], [-2.555, 3.832, 0.903], [-1.278, 3.832, 1.807], [-1.278, 6.387, 1.807], [-3.832, 3.832, 1.807], [1.278, 3.832, 1.807], [-1.278, 1.278, 1.807], [-1.278, 5.11, 2.71], [-3.832, 2.555, 2.71], [-3.832, 5.11, 2.71], [1.278, 5.11, 2.71], [-1.278, 2.555, 2.71], [0.003, 2.553, 3.605], [-0.002, 5.109, 3.605], [-2.555, 2.56, 3.606], [-2.556, 5.11, 3.607], [0.004, -0.001, 3.603], [-0.0, 6.387, 4.491], [-2.559, 3.841, 4.509], [-2.563, 6.391, 4.507], [-0.007, 3.825, 4.509], [0.001, 1.272, 4.508], [-1.295, 1.255, 5.396], [-1.268, 6.405, 5.385], [-1.288, 3.832, 5.405], [1.268, 3.838, 5.421], [-3.82, 3.841, 5.427], [-1.27, 5.13, 6.28], [-1.282, 2.511, 6.29], [-3.808, 2.565, 6.3], [1.252, 5.105, 6.322], [1.278, 2.583, 6.342], [0.006, 0.034, 7.187], [-2.48, 5.208, 7.206], [-0.058, 2.53, 7.221], [-2.538, 2.446, 7.236], [-0.07, 5.073, 7.271], [-2.525, 6.507, 8.043], [0.026, 6.305, 8.117], [0.096, 1.256, 8.145], [-0.369, 3.791, 8.16], [-2.037, 3.809, 8.358], [1.379, 2.784, 9.214], [-3.71, 2.285, 9.471], [-1.228, 1.066, 9.755], [-1.139, 4.133, 10.643], [2.019, 4.254, 11.538], [0.7, 1.643, 11.636], [-2.517, 1.677, 12.37], [-2.473, 4.858, 13.319], [0.073, 3.6, 13.338], [0.066, 0.395, 14.214], [-1.843, 2.948, 15.126], [-0.565, 5.506, 15.13], [1.355, 2.953, 16.028], [-1.2, 1.031, 16.94], [-3.752, 2.311, 16.934], [-1.201, 4.217, 17.799]]}, "structure_relaxed_in_r2scan": {"lattice_angstrom": [[2.555, 5.11, 0.0], [-5.11, 2.555, 0.0], [2.588, -1.185, 31.2]], "species": ["W", "W", "Hf", "W", "W", "N", "Hf", "B", "B", "B", "N", "N", "N", "N", "N", "B", "B", "B", "B", "B", "N", "N", "N", "N", "N", "B", "B", "B", "B", "B", "N", "N", "N", "N", "N", "B", "B", "B", "B", "B", "N", "N", "N", "N", "N", "B", "B", "B", "B", "B", "N", "N", "N", "N", "N", "B", "B", "B", "B", "B", "N", "N", "N", "N", "N", "B", "B", "B", "B", "B", "N", "N", "N", "N", "N", "B", "B", "B", "B", "B", "N", "N", "N", "N", "N", "B", "B", "B", "B", "B", "N", "N", "N", "N", "N", "B", "B", "B", "B", "B", "N", "N", "N", "N", "B", "Hf", "W", "W", "Hf", "W", "W", "Hf", "W", "W", "Hf", "W", "W", "Hf", "W", "W", "Hf"], "cartesian_positions_angstrom": [[-1.946, 2.736, -12.602], [-0.604, 5.3, -12.475], [-0.027, 0.057, -11.691], [0.017, 3.292, -10.879], [-2.549, 4.54, -10.827], [0.528, 1.422, -10.184], [0.029, 6.369, -9.418], [-1.227, 3.807, -8.96], [1.073, 3.827, -8.967], [-3.881, 3.841, -8.927], [1.244, 5.039, -8.15], [-3.799, 2.604, -8.144], [-1.254, 5.076, -8.137], [-1.308, 2.573, -8.1], [-3.802, 5.124, -8.139], [-2.556, 7.643, -7.284], [-2.526, 5.142, -7.237], [-0.039, 2.522, -7.223], [-2.558, 2.598, -7.19], [-0.01, 5.077, -7.188], [-0.006, 1.262, -6.341], [-2.547, 6.391, -6.336], [0.001, 6.387, -6.317], [-0.005, 3.805, -6.305], [-2.554, 3.864, -6.305], [-1.277, 1.272, -5.42], [-3.832, 3.837, -5.424], [-1.279, 6.388, -5.42], [1.28, 3.827, -5.418], [-1.283, 3.834, -5.405], [1.278, 5.108, -4.518], [-3.837, 2.558, -4.522], [-3.836, 5.108, -4.516], [-1.278, 2.555, -4.514], [-1.271, 5.109, -4.509], [0.004, 5.111, -3.608], [-2.558, 2.553, -3.615], [-2.555, 5.111, -3.614], [-0.001, -0.001, -3.614], [-0.002, 2.555, -3.611], [0.0, 6.387, -2.71], [-2.555, 3.832, -2.71], [-2.555, 6.387, -2.71], [0.0, 1.278, -2.71], [0.0, 3.832, -2.71], [1.278, 3.832, -1.807], [-1.278, 1.278, -1.807], [-1.278, 3.832, -1.807], [-1.278, 6.387, -1.807], [-3.832, 3.832, -1.807], [1.278, 5.11, -0.903], [-1.278, 2.555, -0.903], [-1.278, 5.11, -0.903], [-3.832, 2.555, -0.903], [-3.832, 5.11, -0.903], [-2.555, 5.11, 0.0], [0.0, 0.0, 0.0], [0.0, 2.555, 0.0], [0.0, 5.11, 0.0], [-2.555, 2.555, 0.0], [-2.555, 6.387, 0.903], [0.0, 1.278, 0.903], [0.0, 3.832, 0.903], [0.0, 6.387, 0.903], [-2.555, 3.832, 0.903], [-1.278, 3.832, 1.807], [-1.278, 6.387, 1.807], [-3.832, 3.832, 1.807], [1.278, 3.832, 1.807], [-1.278, 1.278, 1.807], [-1.278, 5.11, 2.71], [-3.832, 2.555, 2.71], [-3.832, 5.11, 2.71], [1.278, 5.11, 2.71], [-1.278, 2.555, 2.71], [0.002, 2.548, 3.622], [-0.001, 5.11, 3.61], [-2.556, 2.559, 3.614], [-2.556, 5.116, 3.614], [0.002, 0.0, 3.612], [-0.001, 6.386, 4.506], [-2.557, 3.846, 4.523], [-2.555, 6.397, 4.518], [-0.0, 3.832, 4.521], [0.002, 1.266, 4.527], [-1.29, 1.258, 5.411], [-1.273, 6.398, 5.406], [-1.284, 3.829, 5.408], [1.278, 3.844, 5.436], [-3.82, 3.838, 5.445], [-1.282, 5.124, 6.303], [-1.285, 2.523, 6.28], [-3.804, 2.562, 6.315], [1.255, 5.103, 6.336], [1.277, 2.587, 6.369], [0.014, 0.045, 7.214], [-2.478, 5.207, 7.23], [-0.086, 2.54, 7.213], [-2.515, 2.485, 7.241], [-0.067, 5.078, 7.279], [-2.517, 6.534, 8.119], [0.029, 6.326, 8.104], [0.07, 1.293, 8.12], [-0.377, 3.794, 8.165], [-2.019, 3.795, 8.347], [1.352, 2.712, 9.179], [-3.634, 2.199, 9.546], [-1.184, 0.944, 9.726], [-1.122, 4.057, 10.63], [2.013, 4.133, 11.594], [0.655, 1.526, 11.607], [-2.527, 1.575, 12.367], [-2.486, 4.767, 13.3], [0.049, 3.494, 13.342], [0.042, 0.283, 14.204], [-1.869, 2.846, 15.044], [-0.584, 5.426, 15.098], [1.344, 2.839, 15.966], [-1.245, 0.898, 16.863], [-3.777, 2.232, 16.867], [-1.218, 4.094, 17.712]]}}], "notes_on_the_results": {"notes": ["the search could add or remove atoms at the chemical potentials given, as if from a reservoir, and the interface energy includes what that gained; had the two crystals been their only source, with pure elements left over, the same cells would give 3.88 J/m², or less if those elements reacted in turn"]}, "run_times": ["structure search with the learned potential PET-MAD, 3 runs (100 to 145 atoms): 665 to 810 s each on 16 vCPUs (AMD EPYC, Intel Xeon).", "r²SCAN relaxation in our DFT code, 3 runs (100 to 145 atoms): 150 to 720 s each on 16 vCPUs (AMD EPYC).", "r²SCAN single point in our DFT code (100 atoms): 273 s on 16 vCPUs (Intel Xeon).", "r²SCAN single point in our DFT code, 2 runs (121 to 145 atoms): 98 to 206 s each on 16 vCPUs (AMD EPYC, Intel Xeon)."]}